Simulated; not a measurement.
{"property": "capture of carriers at a defect's level", "host": "zinc-blende GaP", "formula": "GaP", "space_group": "F-43m", "defect": "Ru on a site of Ga", "symbol": "Ru_Ga", "level": "(-1/-2)", "series": ["Capture at the levels of Ru_Ga in zinc-blende GaP", "Capture at the (-1/-2) level of Ru_Ga in zinc-blende GaP, alone and with a neighbouring defect", "Capture at the (-1/-2) level of defects on a site of Ga in zinc-blende GaP", "Capture at the (-1/-2) level of Ru on a cation's site, in several hosts"], "method": "Every value is calculated by DFT, and not measured, in our plane-wave PAW DFT code. Each is under its method's name: the screened hybrid HSE06; DD-r²SCAN, which is r²SCAN with a share of 1/ε∞ = 0.107 of unscreened exact exchange; the middle-range hybrid HISS; or plain r²SCAN, whose gap is too narrow. The cell has 216 sites, on r²SCAN's lattice, with one mean-value k-point and smooth cutoffs centred on 360 eV (HSE06 and HISS) and 450 eV (DD-r²SCAN and r²SCAN). Each charge's start came from a search of many sites, shapes and spins in r²SCAN and HSE06. HSE06 relaxed those starts. To find two states that a downhill path joins, one charge's structure is then given the other charge and relaxed. Each method relaxed both states at those spins, and followed each along the line through the minima, with closed shells kept unpolarised. Lower electronic states were searched for at both minima's structures, and not at the other points. The points take a looser SCF tolerance than the default, which moved a test's energy by under 0.2 meV. Where the carrier leaves its orbital on the defect, the difference of the two curves is extended as a straight line. Levels have Kumagai and Oba's correction (Phys. Rev. B 89, 195205), and count from that method's own band edges. The ions beyond the cell are added, as a second vibration that a point charge displaces, to the relaxation energies, Huang–Rhys factors, light, barriers and cross-sections. Cross-sections follow Alkauskas, Yan and Van de Walle (Phys. Rev. B 90, 075202), on each method's anharmonic curves. All take HSE06's electron–phonon coupling with the bands within 26 meV of the edge, uncorrected for the cell's charge, and a point charge's Sommerfeld factor at HSE06's harmonic mean mass. That analysis is by our own code. There is no spin–orbit coupling, dispersion term, vibrational entropy or narrowing of the gap by vibrations.", "lab_check": {"result": "This kind missed most of the marks that were set before it was compared with measurements. Only its levels passed. The figures are HSE06's, mostly for Si, Ge and GaN, and no gate oxide or silicon nitride was checked.", "levels": "Passed in HSE06 and DD-r²SCAN, and missed in the other two. 55 of 57 were found, and missed by 0.13 eV on average (10% of the gap), and by up to 0.67. DD-r²SCAN's missed by 0.13, HISS's by 0.18 and r²SCAN's by 0.28. Differences within a host missed by 0.14 eV, which is 90% of their mean size, though those over 0.2 eV had the right sign in 93% of pairs. The only three in oxides (Ga₂O₃ and ZnO) were all about 0.4 eV too shallow (34 to 71% of their depth). HSE06's gaps of GaN and AlN are 8% too narrow, and the other hybrids' 5 to 16% too wide. Oxides' gaps may be further off.", "relaxation_energies": "Missed. 20 were too large by 0.17 eV on average (53% of the measured mean), as an offset and not a factor, and the other hybrids' were larger still. In GaN about 0.07 eV of that comes from how the measured ones are defined. Changes within a host were good to 28%, and those over 0.1 eV had the right sign in 96% of pairs. Ten phonon energies were 37% too low, largely as they leave out the ions beyond the cell.", "light": "Missed. All 16 energies were too low, by 0.45 eV on average (17%; DD-r²SCAN's missed by 12% and HISS's by 11%) and by up to 1.3 in ZnO, though changes over 0.2 eV within a host all had the right sign. Ten widths in GaN were within 11% on average, but their order was unreliable.", "cross_sections": "Missed badly. 30 of 44 got a value. The 16 that release under three times their relaxation energy were off by a median factor of 10, and by up to 10⁵. The other 14 were off by a median factor of about 6,000, and by up to 10¹⁰ or more, nearly all too low, as were all 7 at attractive centres.", "barriers": "Missed. The cross-sections' own had a value for only 11, which missed by 0.02 eV on average, or as much as their size. Of the 16 classical barriers on the curves, 8 were under 0.1 eV, and the rest were 0.12 to 2.3 eV. So a high barrier or a small cross-section here doesn't show that the real capture is slow."}, "known_error": "A random sample, of 69 levels of 25 defects, was repeated in HSE06 in a cell about twice as large, at one k-point. In gaps over 2 eV the levels moved by 0.3% of the gap on average, the relaxation energies by 1.5% of their mean and the barriers by 5% of theirs. In narrower gaps those were 1.3%, 7% and 27%, the last mostly in a few cases. Cross-sections typically moved under twofold, but at worst by over 10⁵ (in Ge). By the later, fuller set of those repeats, about one in nine distances between the minima, and one in seven Huang–Rhys factors, moved by 10% or more. Searching 26 crossings in all coordinates changed their barriers by about 20% of their mean, and lowered 5 by over 0.1 eV. In a small cell, VASP's HSE06 repeated 172 sums of the two relaxation energies to 0.3% of their mean in the wider gaps, and to 0.5% in the narrower. In one more it ended in another electronic state, and was 55% higher. A barrier that rests on an extended curve is rough. Searching 47 defects again, with three times the random moves, found a state that was over 0.1 eV lower at 5 of their 154 stable charges (3%), all in oxides.", "definitions": "Q is the mass-weighted distance along the straight line from the higher charge's minimum (x = 0) to the lower's (x = 1). A charge's relaxation energy is its energy at the other's structure above its own minimum. Its phonon energy is from the cell's curvature along Q about that minimum, and its Huang–Rhys factor counts the phonons in its relaxation. A barrier on the curves is the least classical energy at which the two states meet, with the carrier at its band's edge. Tunnelling or a crossing off the line can make a real activation energy far lower, and a repulsive centre's field adds to it. Marcus's is (released − λ)²/4λ, for the mean relaxation energy λ, where the two are within twofold. A capture is inverted if it releases more than the final charge's relaxation energy. Light's energies are vertical ones, between the level and that band's edge. They're given where they lie in the gap and both charges keep the carrier on the defect, and don't show that it glows. A width is at half height, for a Gaussian. It takes one vibration along the line for all those in the cell, and so is narrower than they would give wherever soft and stiff ones both take part. A cross-section is for direct capture by many phonons alone, into one final structure, and is the coefficient over √(3kT/m), with the density-of-states mass. It leaves out capture through excited or hydrogen-like states, other vibrations, Auger capture and light, so a real one can be far larger. The carrier is taken to be in its band, though many oxides trap holes by themselves. A host's atom between the sites, with an empty site beside it, has sometimes just swung aside by about 1 Å, with its bonds whole. A small v is a vacancy.", "notes_with_values_in_HSE06_unless_they_name_another_method": ["Some of these results are doubtful; see the notes after them."], "band_gap_eV": {"HSE06": 2.26, "DD-r²SCAN": 2.35, "HISS": 2.54, "r²SCAN": 1.85}, "level_above_valence_band_eV": {"HSE06": 1.85, "DD-r²SCAN": 1.86, "HISS": 2.02, "r²SCAN": 1.6}, "distance_between_the_minima_u½Å": {"HSE06": 1.98, "DD-r²SCAN": 1.86, "HISS": 1.93, "r²SCAN": 1.8}, "longest_move_of_an_atom_Å": {"HSE06": 0.12, "DD-r²SCAN": 0.11, "HISS": 0.13, "r²SCAN": 0.1}, "part_of_each_relaxation_energy_from_ions_beyond_the_cell_eV": 0.02, "states": [{"charge": -1, "net_spin_μB": 2, "structure_in_HSE06": "One Ru lies on a 4-fold site of Ga, with 4 P at 2.27 to 2.32 Å.", "relaxation_energy_eV": {"HSE06": 0.18, "DD-r²SCAN": 0.17, "HISS": 0.19, "r²SCAN": 0.16}, "phonon_energy_meV": {"HSE06": 18, "DD-r²SCAN": 19, "HISS": 20, "r²SCAN": 18}, "Huang_Rhys_factor": {"HSE06": 8.9, "DD-r²SCAN": 8.3, "HISS": 9.1, "r²SCAN": 7.6}}, {"charge": -2, "net_spin_μB": 3, "structure_in_HSE06": "One Ru lies on a 4-fold site of Ga, with 4 P at 2.31 Å.", "relaxation_energy_eV": {"HSE06": 0.17, "DD-r²SCAN": 0.17, "HISS": 0.19, "r²SCAN": 0.15}, "phonon_energy_meV": {"HSE06": 18, "DD-r²SCAN": 19, "HISS": 19, "r²SCAN": 18}, "Huang_Rhys_factor": {"HSE06": 8.7, "DD-r²SCAN": 8.1, "HISS": 8.9, "r²SCAN": 7.4}}], "electron_capture": {"reaction": "Ru_Ga(-1) + e⁻ → Ru_Ga(-2)", "centre": "repulsive", "energy_released_eV": {"HSE06": 0.41, "DD-r²SCAN": 0.5, "HISS": 0.53, "r²SCAN": 0.25}, "barrier_on_the_curves_eV": {"HSE06": 0.09, "DD-r²SCAN": 0.19, "HISS": 0.17, "r²SCAN": 0.02}, "Marcus's_barrier_eV": {"HSE06": 0.08, "DD-r²SCAN": 0.16, "HISS": 0.15, "r²SCAN": 0.02}, "emitted_light_eV": {"HSE06": 0.23, "DD-r²SCAN": 0.33, "HISS": 0.34, "r²SCAN": 0.1}, "its_width_at_0_K_eV": {"HSE06": 0.14, "DD-r²SCAN": 0.14, "HISS": 0.15}, "absorbed_light_that_frees_the_carrier_eV": {"HSE06": 0.58, "DD-r²SCAN": 0.67, "HISS": 0.72, "r²SCAN": 0.4}, "direct_multiphonon_cross_section_at_300_K_cm²": {"HSE06": 8.8e-18, "DD-r²SCAN": 7.7e-19, "HISS": 9.6e-19, "r²SCAN": 5.6e-17}, "its_range_among_the_hybrids_in_decades": 1.1, "in_HSE06": {"coupling_eV_per_u½Å": 0.0084, "coupling_taken_at": "Ru_Ga(-2)", "Sommerfeld_factor_at_300_K": 0.027, "coefficient_at_300_K_cm³_per_s": 1.6e-10, "cross_section_cm²": {"150 K": 8.7e-19, "450 K": 2.7e-17}, "its_activation_energy_near_300_K_eV": 0.08}}, "hole_capture": {"reaction": "Ru_Ga(-2) + h⁺ → Ru_Ga(-1)", "centre": "attractive", "energy_released_eV": {"HSE06": 1.85, "DD-r²SCAN": 1.86, "HISS": 2.02, "r²SCAN": 1.6}, "barrier_rests_on_an_extended_curve_in": "HSE06, DD-r²SCAN, HISS and r²SCAN", "barrier_on_the_curves_eV": {"HSE06": "over 2.5", "DD-r²SCAN": "over 2.5", "HISS": "over 2.5", "r²SCAN": "over 2.5"}, "Marcus's_barrier_eV": {"HSE06": "over 2.5", "DD-r²SCAN": "over 2.5", "HISS": "over 2.5", "r²SCAN": "over 2.5"}, "emitted_light_eV": {"HSE06": 1.67, "DD-r²SCAN": 1.69, "HISS": 1.82, "r²SCAN": 1.44}, "its_width_at_0_K_eV": {"HSE06": 0.15, "DD-r²SCAN": 0.15, "HISS": 0.16, "r²SCAN": 0.14}, "absorbed_light_that_frees_the_carrier_eV": {"HSE06": 2.02, "DD-r²SCAN": 2.03, "HISS": 2.2, "r²SCAN": 1.75}, "doubts_on_the_cross_section": "In HSE06 the capture releases over three times its relaxation energy, where one vibration gives far too little, and other routes usually take over. An attractive centre often captures much faster through its hydrogen-like states.", "direct_multiphonon_cross_section_at_300_K_cm²": {"HSE06": "under 1e-24", "DD-r²SCAN": "under 1e-24", "HISS": "under 1e-24", "r²SCAN": "under 1e-24"}, "in_HSE06": {"coupling_eV_per_u½Å": 0.0096, "coupling_taken_at": "Ru_Ga(-1)", "Sommerfeld_factor_at_300_K": 14.0}}, "agreement_between_methods": {"the_level_lies": {"in the gap's upper half": "HSE06, DD-r²SCAN, HISS and r²SCAN"}, "the_lower_barrier_on_the_curves_is": {"the electron's": "HSE06, DD-r²SCAN, HISS and r²SCAN"}, "the_electron's_capture_is": {"inverted": "HSE06, DD-r²SCAN, HISS and r²SCAN"}, "the_hole's_capture_is": {"inverted": "HSE06, DD-r²SCAN, HISS and r²SCAN"}, "range_of_λ_among_the_hybrids_as_percent_of_its_mean": 12}, "atoms_in_HSE06": {"orbital_that_takes_the_carrier": "By Löwdin's projections at x = 0.5 and one k-point, which can make like atoms differ, it has 40% on Ru1 (mostly d) and 19% on P1 (mostly p), and 4% on the half of the atoms that is furthest from the defect.", "bonds_and_near_distances_that_change_most_Å_from_-1_to_-2": ["Ga3–P1 2.371 → 2.326", "Ga4–P1 2.371 → 2.326", "P1–Ru1 2.266 → 2.309", "Ga1–P2 2.369 → 2.326", "Ga2–P3 2.369 → 2.326", "Ga5–P1 2.362 → 2.325"], "columns": "atom | place at x = 0, in Å from the defect's middle | move to x = 1, in Å | moments at x = 0 and 1, in μB | Bader charges likewise", "nearest_atoms": ["Ru1 | 0.00 0.00 0.00 | -0.04 -0.04 0.04 | 1.07 1.64 | 0.14 0.10", "P1 | -1.29 -1.32 1.32 | -0.09 -0.06 0.06 | 0.04 0.13 | -0.69 -0.82", "P2 | 1.26 1.28 1.44 | 0.03 0.01 -0.07 | 0.11 0.13 | -0.81 -0.82", "P3 | 1.26 -1.44 -1.28 | 0.03 0.07 -0.01 | 0.11 0.13 | -0.81 -0.82", "P4 | -1.42 1.29 -1.29 | 0.05 0.00 0.00 | 0.12 0.13 | -0.83 -0.82", "Ga1 | 2.64 2.65 0.08 | 0.02 0.01 0.01 | 0.00 0.03 | 0.94 0.94", "Ga2 | 2.64 -0.08 -2.65 | 0.02 -0.01 -0.01 | 0.00 0.03 | 0.94 0.94", "Ga3 | -2.71 -2.72 0.04 | -0.03 -0.02 0.04 | 0.02 0.03 | 0.94 0.94", "Ga4 | -2.71 -0.04 2.72 | -0.03 -0.04 0.02 | 0.02 0.03 | 0.94 0.94", "Ga5 | -0.04 -2.73 2.73 | -0.04 -0.01 0.01 | 0.02 0.03 | 0.95 0.94"]}, "curves_in_HSE06": {"columns": "x | Q in u½Å | the cell's energy in eV above its own minimum, of Ru_Ga(-1) | of Ru_Ga(-2). Brackets mark a point that the curve leaves out, as one charge's electrons are changing their state there or before it, and a dash one that wasn't obtained.", "points": ["-4.14 | -8.19 | 2.585 | –", "-3.01 | -5.95 | 1.392 | (2.134)", "-1.96 | -3.87 | 0.597 | 1.218", "-0.94 | -1.87 | 0.140 | 0.546", "0.00 | 0.00 | 0.000 | 0.148", "0.25 | 0.49 | 0.010 | 0.084", "0.50 | 0.99 | 0.039 | 0.037", "0.75 | 1.48 | 0.087 | 0.009", "1.00 | 1.98 | 0.154 | 0.000", "1.96 | 3.88 | (0.332) | 0.142", "2.97 | 5.88 | – | 0.602", "4.01 | 7.93 | – | 1.398", "5.10 | 10.10 | – | 2.595"]}, "repeats": {"HSE06_in_64_sites_at_one_k_point": {"level_above_valence_band_eV": 1.91, "distance_u½Å": 1.62, "relaxation_energies_eV": [0.16, 0.16], "barriers_eV": {"electron": 0.06, "hole": "over 2.5"}, "sum_of_that_cell's_own_two_relaxation_energies_at_those_structures_eV": {"HSE06 in our DFT code": 0.254, "HSE06 in VASP 6.6.1, at 600 eV": 0.254, "the RPA on HSE06's orbitals, in our DFT code, for which one k-point is rough, above all in a narrow gap": 0.243}}, "HSE06_in_512_sites_at_one_k_point": {"level_above_valence_band_eV": 1.84, "distance_u½Å": 2.11, "relaxation_energies_eV": [0.18, 0.17], "barriers_eV": {"electron": 0.1, "hole": "over 2.5"}}}, "host_crystal": {"primitive_cell_Å": ["2.7260 -2.7260 0.0000", "-2.7260 0.0000 -2.7260", "2.7260 2.7260 0.0000"], "supercell_matrix": [[-3, -6, -3], [-3, 0, 3], [-3, 0, -3]], "nearest_image_Å": 16.4, "means_over_directions_in_r²SCAN": {"optical_permittivity": 9.38, "static_permittivity": 11.4, "mean_longitudinal_optical_phonon_meV": 49}, "masses_of_one_band_and_valley_in_HSE06": {"electron": {"density_of_states": 0.38, "harmonic_mean": 0.3}, "hole": {"density_of_states": 0.66, "harmonic_mean": 0.23}}}, "notes_on_the_results": {"notes_with_values_in_HSE06_unless_they_name_another_method": ["In the search for starts Ru_Ga(-1) had another spin within 0.1 eV, so its spin is undecided.", "In this host bonds that should be equal can come out slightly unequal. "]}, "run_times": ["HSE06 relaxation and search for lower electronic states in our DFT code, 3 runs (216 atoms): 44 to 81 s each on one H200.", "HSE06 in our DFT code: both charges' relaxations, the points of both curves, and the searches for lower electronic states, 3 runs (64 to 512 atoms): 80 to 2,452 s each on one H200.", "HSE06 relaxation of the perfect supercell, and band edges in the primitive cell, in our DFT code, 3 runs (64 to 512 atoms): 9 to 27 s each on one H200.", "HSE06 electron–phonon couplings with the band edges in our DFT code (216 atoms): 388 s on one H200.", "DD-r²SCAN in our DFT code: both charges' relaxations, the points of both curves, and the searches for lower electronic states (216 atoms): 619 s on one H200.", "DD-r²SCAN relaxation of the perfect supercell, and band edges in the primitive cell, in our DFT code (216 atoms): 14 s on one H200.", "HISS in our DFT code: both charges' relaxations, the points of both curves, and the searches for lower electronic states (216 atoms): 530 s on one H200.", "HISS relaxation of the perfect supercell, and band edges in the primitive cell, in our DFT code (216 atoms): 25 s on one H200.", "r²SCAN in our DFT code: both charges' relaxations, the points of both curves, and the searches for lower electronic states (216 atoms): 2,662 s on 32 vCPUs (Intel Xeon).", "r²SCAN relaxation of the perfect supercell, and band edges in the primitive cell, in our DFT code (216 atoms): 47 s on 32 vCPUs (Intel Xeon).", "two points in the RPA on HSE06's orbitals in our DFT code, in the small cell, 2 runs (64 atoms): 254 to 258 s each on one H200."]}